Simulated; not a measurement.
{"formula": "La2YRhO6", "space_group": "P2_1/c", "property": "point defect", "of": {"defect": "La on Y's site"}, "method": {"name": "HSE06 supercell at one k-point, with the atoms held where r²SCAN left them after a search in PBEsol, and corrected for its size", "program": "VASP 6.6.1, with our DFT code for the band gap and the permittivities, and pydefect 0.10.1 for the correction"}, "notes": ["Charges from +2 to −2 were calculated, in a supercell of 80 atoms whose images lie 11.4 Å apart. There, at one mean-value k-point, away from Γ, VASP relaxed 15 defect structures with PBEsol, and then, with r²SCAN, the best at each charge that the defect held. A relaxation stops, often at its first step in the second functional, once it is predicted to gain under 4 meV more in the first or 8 meV in the second, and that gain is counted. One that runs out of steps may have up to 50 meV left. The size correction (after Kumagai and Oba) uses a static permittivity of 21 to 23 by axis.", "Where La has a partly filled d or f shell, its levels are less sure, since its structures and spins come from semilocal functionals, and a hybrid too can misplace such a shell.", "An electron that might trap itself beside it wasn't sought. Only the nearest neighbours are listed, so longer bonds may be left out.", "In such a compound of Rh, HSE06's gap may be too wide as well as too narrow, and the levels' depths err with it.", "The remaining notes are on the crystal's structure and ground state.", "In our tests on compounds of Rh, Ir, Pd, Pt or Au with oxygen or a halogen, the gap in r²SCAN was typically 30 to 50% narrower than HSE06's, which may itself be too wide."], "caution": "Some of these results are doubtful; see the notes after them.", "values": {"host_band_gap_eV": 3.63, "stable_charges": null, "transition_levels": [{"charges": "+1/0", "above_valence_band_eV": null, "below_conduction_band_eV": null}]}, "structure": {"cell": {"a": 5.712, "b": 5.904, "c": 9.88, "beta": 124.25}, "sites": [["La", "4e", 0.2673, 0.0536, 0.7509], ["Y", "2a", 0, 0, 0], ["Rh", "2d", 0.5, 0, 0.5], ["O", "4e", 0.1536, 0.0382, 0.2612], ["O", "4e", 0.2649, 0.6949, 0.0554], ["O", "4e", 0.3678, 0.2098, 0.0563]], "relaxed_in": "r²SCAN", "starting_structure": "a calculated one from the Alexandria database"}, "ground_state": {"method": "r²SCAN", "program": "our DFT code", "energy_above_hull_meV_per_atom": 32, "magnetic_order": "none"}, "notes_on_the_results": {"notes": ["VASP then ran HSE06 on two of the defect's structures and on the perfect cell, with the atoms held. Those are the states that were stable in r²SCAN or might become so, with any other spin that lay lowest in PBEsol but that neither of the two could hold, and the hybrid hasn't tested any other charge. The valence-band top is the perfect cell's highest level, moved by r²SCAN's step from its k-point to the true top, and the gap of 3.6 eV is HSE06's by our DFT code.", "The study in r²SCAN has these doubts. A hole traps itself beside it by 0.52 eV, and in the perfect crystal by 0.46 eV, so the defect hardly binds it, and the energy and levels at a charge of +1 aren't counted. The hybrid ran only on its structures, so a level beside a charge of +1 isn't settled here either.", "As the Fermi level rises through the gap, the defect's charge seems to go from +1 to 0. (+1/0) isn't settled, and came out 0.38 eV above the valence-band top and 3.25 eV below the conduction-band bottom. No negative state was found to be stable in the gap.", "Counting from the valence-band top, the study from r²SCAN's energies, in the same gap, has (+1/0) at 0.52 eV. That study's energy at a charge of +1 isn't plain r²SCAN's, whose self-interaction tends to spread a carrier. The trapped hole's energy is taken from its orbital, as calculated in the same structure without that carrier. Not all of that study's levels are settled.", "At a charge of 0, it has 6 O at 2.31 to 2.34 Å, where Y had 6 O at 2.22 Å. At a charge of +1, with one unpaired electron and 73% of the atoms' spin on one Rh, it has 6 O at 2.30 to 2.37 Å, where Y had 6 O at 2.22 Å.", "With self-interaction taken out, the study in r²SCAN traps a hole 0.52 eV from the valence-band top, at a charge of +1. Methods can differ by half an eV or more on such a carrier, even on one structure."], "on_the_method": {"known_error": "This sort of defect wasn't checked systematically, but donors' levels deeper than 0.1 eV were 0.3 eV from measured ones on average, and anion vacancies' 0.5 eV."}}, "run_times": {"this_property": ["Our DFT code, r²SCAN single point (20 atoms, 36 k-points): 19 s on 4 vCPUs (Intel Xeon).", "Our DFT code, HSE06 single point with band energies (20 atoms, 36 k-points, bands at 6 k-points): 3.5 min on 16 vCPUs (Intel Xeon).", "Our DFT code, r²SCAN single point with band energies (20 atoms, 80 k-points, bands at 4 k-points): 24 s on 4 vCPUs (Intel Xeon).", "Our DFT code, r²SCAN DFPT Γ-point phonons, permittivity and Born charges with their ground state (20 atoms, 60 k-points, further k-points of its own for the field's response): 96 s on 16 vCPUs (Intel Xeon).", "pydefect, finite-size charge corrections, 17 runs: 2 to 3 s each on 4 vCPUs, summing to 37 s.", "Its runs, timed or not, include those on the perfect crystal, and the semilocal search for the defect's structures."]}}